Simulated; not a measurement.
{"series": "Capture at the levels of Be_Ga–Li_Ga in wurtzite GaN", "what_changes": "the charge", "about": "These values are gathered from the members' own records, and the series may have further members that aren't given here. A pair of members is compared in the methods that have both. The methods disagree on it if two put it in opposite orders, each by more than any stated margin, and it's otherwise too close to tell if one is within that margin. Signs are counted likewise. A percentage is null where the mean size is within the margin. Agreement between methods doesn't show that they're right.", "quantities": [{"quantity": "the level above the valence band, in eV", "methods_and_checks": ["DFT, in supercells of 120 to 224 sites, with the screened hybrid HSE06, r²SCAN with 1/ε∞ of exact exchange (DD-r²SCAN), the middle-range hybrid HISS and plain r²SCAN. Each has its own band edges and its own curves, along the line between the two charges' minima. A small v is a vacancy. HSE06's levels passed their lab check, missing 55 measured ones, mostly in Si, Ge and GaN, by 0.13 eV on average (10% of the gap), while HISS's and r²SCAN's failed it. HSE06's differences within a host missed by 0.14 eV, nearly their own mean size, its only three in oxides were about 0.4 eV too shallow, and no gate oxide or silicon nitride was checked."], "members": [{"member": "(+1/0)", "note": "Its own record has further notes. The search for starts, in HSE06 or r²SCAN, met a state well under its own lowest Be_Ga–Li_Ga(+1), at this charge or another, in which the host had rearranged further or another defect had formed. That state wasn't taken as a start.", "DD-r²SCAN": 0.49, "HISS": 0.6, "r²SCAN": 0.09}, {"member": "(-1/-2)", "note": "-1 is never the stable charge.", "HSE06": 0.96, "DD-r²SCAN": 1.24, "HISS": 1.36}, {"member": "(-2/-3)", "note": "Its own record has further notes.", "HSE06": 2.05, "DD-r²SCAN": 2.34, "HISS": 2.51, "r²SCAN": 1.52}]}, {"quantity": "the mean of the two charges' relaxation energies, in eV", "methods_and_checks": ["DFT, in supercells of 120 to 224 sites, with the screened hybrid HSE06, r²SCAN with 1/ε∞ of exact exchange (DD-r²SCAN), the middle-range hybrid HISS and plain r²SCAN. Each has its own band edges and its own curves, along the line between the two charges' minima. A small v is a vacancy. These missed their lab check: 20 in HSE06, mostly in GaN, were too large by 0.17 eV on average (53% of their mean), as an offset and not a factor, though changes within a host were good to 28%."], "members": [{"member": "(+1/0)", "note": "Its own record has further notes. r²SCAN's rests on an extended curve.", "HSE06": 0.58, "DD-r²SCAN": 0.64, "HISS": 0.8, "r²SCAN": 0.79}, {"member": "(-1/-2)", "note": "-1 is never the stable charge. HSE06's, DD-r²SCAN's and r²SCAN's rest on an extended curve.", "DD-r²SCAN": 0.73, "r²SCAN": 0.27}, {"member": "(-2/-3)", "note": "Its own record has further notes.", "HSE06": 0.78, "DD-r²SCAN": 0.82, "HISS": 0.92, "r²SCAN": 0.61}]}, {"quantity": "the classical barrier to capturing an electron, in eV, where the level is in the gap and the curves give one under 2.5", "methods_and_checks": ["DFT, in supercells of 120 to 224 sites, with the screened hybrid HSE06, r²SCAN with 1/ε∞ of exact exchange (DD-r²SCAN), the middle-range hybrid HISS and plain r²SCAN. Each has its own band edges and its own curves, along the line between the two charges' minima. A small v is a vacancy. These missed their lab check: half of 16 in HSE06 were 0.12 to 2.3 eV where the measured activation energy is under 0.09, so a high one doesn't show that the real capture is slow."], "members": [{"member": "(+1/0)", "note": "Its own record has further notes. HSE06's, DD-r²SCAN's and HISS's rest on an extended curve."}, {"member": "(-1/-2)", "note": "-1 is never the stable charge. HSE06's, DD-r²SCAN's, HISS's and r²SCAN's rest on an extended curve."}, {"member": "(-2/-3)", "note": "Its own record has further notes.", "HSE06": 0.03, "DD-r²SCAN": 0.07, "r²SCAN": 0.01}]}, {"quantity": "the classical barrier to capturing a hole, in eV, where the level is in the gap and the curves give one under 2.5", "methods_and_checks": ["DFT, in supercells of 120 to 224 sites, with the screened hybrid HSE06, r²SCAN with 1/ε∞ of exact exchange (DD-r²SCAN), the middle-range hybrid HISS and plain r²SCAN. Each has its own band edges and its own curves, along the line between the two charges' minima. A small v is a vacancy. These missed their lab check: half of 16 in HSE06 were 0.12 to 2.3 eV where the measured activation energy is under 0.09, so a high one doesn't show that the real capture is slow."], "members": [{"member": "(+1/0)", "note": "Its own record has further notes. DD-r²SCAN's and r²SCAN's rest on an extended curve.", "HSE06": 0.07, "DD-r²SCAN": 0.01, "HISS": 0.01}, {"member": "(-1/-2)", "note": "-1 is never the stable charge. HSE06's, DD-r²SCAN's, HISS's and r²SCAN's rest on an extended curve."}, {"member": "(-2/-3)", "note": "Its own record has further notes. HSE06's, DD-r²SCAN's, HISS's and r²SCAN's rest on an extended curve."}]}]}